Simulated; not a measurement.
{"formula": "CsPO2N2H4", "space_group": "P4_32_12", "property": "elastic stiffness", "method": {"name": "r²SCAN, from the stresses under strains of about 1% with the atoms relaxed, at 0 K", "program": "dft", "known_error": "In our tests of r²SCAN on semiconductors and insulators without moments, the bulk modulus was typically 6% from the measured one (167 crystals), and the shear modulus 4%, mostly too high (57)."}, "notes": ["The constants are the independent ones, in Voigt's notation, with x along a and y in the plane of a and b.", "The first three moduli are a polycrystal's, as Hill's means of Reuss's and Voigt's bounds, and they give the sound speeds and the Debye temperature. The hydrostatic bulk modulus is a single crystal's, in the limit of zero pressure. The minimum conductivity is Cahill's estimate of what vibrations alone would carry in the same solid fully disordered, at high temperature, and isn't the crystal's.", "An elastically stable crystal can still have unstable vibrations.", "The remaining notes are on the crystal's structure and ground state.", "The gap in r²SCAN is typically 20 to 30% too narrow, by our tests."], "structure": {"cell": {"a": 5.603, "c": 15.452}, "sites": [["Cs", "4a", 0.1421, 0.1421, 0], ["P", "4a", 0.6015, 0.6015, 0], ["O", "8b", 0.1354, 0.1458, 0.7931], ["N", "8b", 0.1344, 0.691, 0.1717], ["H", "8b", 0.0173, 0.3726, 0.441], ["H", "8b", 0.2139, 0.2177, 0.6136]], "relaxed_in": "r²SCAN", "starting_structure": "a calculated one from the Materials Project"}, "values": {"bulk_modulus_GPa": 22.5, "shear_modulus_GPa": 12.2, "young_modulus_GPa": 31.1, "poisson_ratio": 0.27, "elastically_stable": true, "elastic_constants_GPa": {"C11": 37.9, "C12": 20.0, "C13": 12.0, "C33": 39.4, "C44": 10.4, "C66": 19.1}, "density_g_per_cm3": 3.12, "hydrostatic_bulk_modulus_GPa": 22.5, "bulk_modulus_bounds_GPa": [22.5, 22.5], "shear_modulus_bounds_GPa": [11.7, 12.7], "universal_anisotropy_index": 0.42, "bulk_over_shear_modulus": 1.84, "young_moduli_along_x_y_z_GPa": [26.4, 26.4, 34.4], "linear_compressibilities_along_x_y_z_per_TPa": [13.7, 13.7, 17.0], "longitudinal_sound_speed_km_per_s": 3.53, "transverse_sound_speed_km_per_s": 1.98, "mean_sound_speed_km_per_s": 2.2, "debye_temperature_K": 286, "minimum_lattice_thermal_conductivity_W_per_m_K": 0.79}, "ground_state": {"method": "r²SCAN", "program": "dft", "energy_above_hull_meV_per_atom": 0, "magnetic_order": "none"}, "run_times": {"this_property": ["r²SCAN relaxation in a fixed cell for the elastic constants, 5 runs (40 atoms, 36 k-points): from 12 s (1 step) to 48 s (6 steps) on 16 vCPUs (AMD EPYC), summing to 2.7 min."]}}